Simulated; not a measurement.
{"formula": "Fe4Co8Ga3Si", "space_group": "R-3m", "property": "electric field gradients and quadrupole couplings", "method": {"name": "r²SCAN", "program": "dft", "known_error": "In our tests on 74 crystals, none a known magnet or with a U, 83 quadrupole couplings lay typically 10% from the measured ones, but small ones can be far off, and in four salts with nearly degenerate d orbitals Fe's Mössbauer splittings were mostly 1.6 to 3 times too large."}, "notes": ["The gradients are for atoms at rest. Vzz is the tensor's principal value of largest size. A coupling is the size of eQVzz/h, for the isotope's tabulated quadrupole moment Q (Stone, IAEA, INDC(NDS)-0833, 2021). A site's number counts its element's sites in the structure's order.", "The gradients are those of the magnetic state, whose order, uneven filling of the orbitals or slight distortion can give a site a gradient or an asymmetry that the structure's symmetry forbids. Where it makes a site's atoms differ, the largest is given. An NQR line leaves out the hyperfine field of that order, which would split it.", "The remaining notes are on the crystal's structure and ground state.", "r²SCAN can give a metal moments that are too large, or that the real one lacks, and can choose the wrong order."], "caution": "Some of these results are doubtful; see the notes after them.", "structure": {"cell": {"a": 3.994, "c": 39.173}, "sites": [["Fe", "6c", 0, 0, 0.125], ["Fe", "6c", 0, 0, 0.3752], ["Co", "6c", 0, 0, 0.063], ["Co", "6c", 0, 0, 0.1861], ["Co", "6c", 0, 0, 0.3124], ["Co", "6c", 0, 0, 0.4395], ["Ga", "3a", 0, 0, 0], ["Ga", "6c", 0, 0, 0.2496], ["Si", "3b", 0, 0, 0.5]], "relaxed_in": "r²SCAN", "starting_structure": "a calculated one from the Materials Project"}, "values": {"sites": {"Fe1": {"Vzz_1e21_V_per_m2": -0.53, "asymmetry": 0.0}, "Fe2": {"Vzz_1e21_V_per_m2": 0.67, "asymmetry": 0.0}, "Co1": {"Vzz_1e21_V_per_m2": 0.32, "asymmetry": 0.0, "isotope": "59Co", "quadrupole_coupling_size_MHz": 3.24, "highest_NQR_line_MHz": 0.695}, "Co2": {"Vzz_1e21_V_per_m2": -0.6, "asymmetry": 0.0, "isotope": "59Co", "quadrupole_coupling_size_MHz": 6.14, "highest_NQR_line_MHz": 1.31}, "Co3": {"Vzz_1e21_V_per_m2": 0.17, "asymmetry": 0.0, "isotope": "59Co", "quadrupole_coupling_size_MHz": 1.75, "highest_NQR_line_MHz": 0.375}, "Co4": {"Vzz_1e21_V_per_m2": 0.11, "asymmetry": 0.0, "isotope": "59Co", "quadrupole_coupling_size_MHz": 1.14, "highest_NQR_line_MHz": 0.245}, "Ga1": {"Vzz_1e21_V_per_m2": 0.39, "asymmetry": 0.0, "Vzz_axis": "along c (towards a neighbouring Co)", "isotope": "69Ga", "quadrupole_coupling_size_MHz": 1.63, "highest_NQR_line_MHz": 0.815}, "Ga2": {"Vzz_1e21_V_per_m2": 0.21, "asymmetry": 0.0, "Vzz_axis": "along c (towards a neighbouring Co)", "isotope": "69Ga", "quadrupole_coupling_size_MHz": 0.863, "highest_NQR_line_MHz": 0.431}, "Si": {"Vzz_1e21_V_per_m2": -0.7, "asymmetry": 0.0}}}, "ground_state": {"method": "r²SCAN", "program": "dft", "energy_above_hull_meV_per_atom": 0, "magnetic_order": "ferromagnetic"}, "notes_on_the_results": {"notes": ["At Ga1, a coarser mesh of k-points changes the gradient by 13%.", "At Ga2, a coarser mesh of k-points changes the gradient by 22%.", "By Löwdin's projections, Ga1's p orbital along the axis of Vzz holds 0.98 electrons, and the two across it 0.97 each on average; Ga2's p orbital along the axis of Vzz holds 0.98 electrons, and the two across it 0.98 each on average. These counts move charge from anions to cations, so they compare only between sites with like neighbours, and to about 0.03 electron. In our tests an imbalance of under 0.2 electron followed the gradient poorly.", "At Fe1, Fe2, Co1, Co2, Co3, Co4 and Si, a coarser mesh of k-points may change the gradient by up to a quarter, or by 0.04 × 10²¹ V/m² where it is small."]}, "run_times": {"this_property": ["r²SCAN single point with electric field gradients, 2 runs (16 atoms, spin-polarised): 35 s (675 k-points) and 68 s (1,024 k-points) on 16 vCPUs (AMD EPYC).", "r²SCAN single point (16 atoms, 1,352 k-points, spin-polarised): 1.9 min on 16 vCPUs (AMD EPYC).", "Together these used 58 vCPU-minutes."]}}